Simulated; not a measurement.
{"material": "amorphous La₀.₆Ta₀.₄O₁.₃₈N₀.₃₅ on GaN", "family": "amorphous insulators on GaN and silicon carbide", "design": {"channel": "GaN", "host": "La", "guest": "Ta", "share": 0.4, "nitrogen": 0.2}, "what": "one periodic stack of amorphous La₀.₆Ta₀.₄O₁.₃₈N₀.₃₅ and GaN(0001), with two interfaces", "formula": "Ga120La22Ta15H18N135O57", "method": "Quenched from the melt with the learned potential PET-MAD, and partly relaxed in r²SCAN with the channel's inner planes held. The barriers use this stack's line-up, HSE06 edges for the channel, and dielectric-dependent PBE0 edges for the vibrating glass. The channel is two mirrored halves, whose backs are capped with hydrogen and face each other across a gap.", "check_against_measurements": {"summary": "Barriers for holes were compared with 18 photoemission values from three groups, mostly of simple oxides on GaN. A change of insulator within one group's values was 0.63 eV off, against 1.03 eV for predicting no change, but among the metal oxides alone it was hardly better than predicting no change. Barriers for electrons failed the same check (1.6 eV off, no better than no change), and oxynitrides, the interface's own dipole and the other properties are unchecked.", "properties": {"barrier for holes": {"bar": "missed, with an error in a change of 0.63 eV, where 0.5 was allowed and predicting no change gives 1.03", "least_change_taken_as_resolved": "0.65 eV"}}, "failed": {"barrier for electrons": "an error in a change of 1.63 eV, against a bar of 0.50 and 1.60 for predicting no change"}}, "known_limit": "Against 12 measured cases on GaN and SiC, ten of this method's conduction edges were within about 0.8 eV, as often high as low. MgO's was about 3 eV too low, and that of an oxide of Al and Ti 1.5 eV too high. So a change in the barrier for electrons between insulators was no better than predicting none.", "caveats": ["By our own rule, a cell is partly crystallised if its cations' strongest Bragg peak is over half a perfect crystal's. Glassy ones have 0.15 to 0.4 of it, and some lie between.", "The hybrid's gaps of these glasses can miss those of real films by about 2 eV either way. Silica's is 9.9 eV against a measured 8.9 (Afanas'ev and Stesmans, 2000), and MgO's barriers on GaN are 2.3 eV for holes and 0.1 for electrons, against a measured 1.2 and 2.8 (Supardan and colleagues, 2019)."], "against_photoemission": "This very pair wasn't compared. In the check's La₂O₃ on GaN, the barrier for holes is 0.97 eV below one group's measured value. Nitrogen moves the valence edge, and this design may miss by another amount.", "quench_ps": 14.1, "partly_crystallised": false, "strongest_bragg_peak_of_the_cations": 0.278, "barriers_ev": {"electrons": 1.405, "holes": -0.059}, "r2scan_gap_at_one_k_point_ev": 1.369, "largest_force_left_ev_angstrom": 0.111, "structure_from_learned_potential": {"lattice_angstrom": [[9.567, 5.524, 0.0], [-9.567, 5.524, 0.0], [0.0, 0.0, 47.276]], "sites_fractional": [["Ga", 0.0006, 0.5058, 0.5951], ["Ga", 0.168, 0.8292, 0.5852], ["Ga", 0.0032, 0.9944, 0.5953], ["Ga", 0.159, 0.3262, 0.5954], ["Ga", 0.3479, 0.6673, 0.5962], ["Ga", 0.3312, 0.1652, 0.5859], ["Ga", 0.4983, 0.5007, 0.5865], ["Ga", 0.675, 0.8413, 0.5953], ["Ga", 0.496, 0.9956, 0.5941], ["Ga", 0.6688, 0.3302, 0.5937], ["Ga", 0.8259, 0.657, 0.5962], ["Ga", 0.834, 0.1677, 0.595], ["N", 0.1776, 0.6663, 0.5804], ["N", 0.3318, 0.9997, 0.5779], ["N", 0.1643, 0.1638, 0.5798], ["N", 0.3275, 0.4926, 0.5798], ["N", 0.5052, 0.8339, 0.5805], ["N", 0.5007, 0.3326, 0.5801], ["N", 0.6667, 0.668, 0.5804], ["N", 0.8423, 0.0038, 0.5805], ["N", 0.664, 0.1627, 0.5803], ["N", 0.8317, 0.4974, 0.5799], ["N", 0.9961, 0.824, 0.5805], ["N", 0.9987, 0.3371, 0.5809], ["Ga", 0.1679, 0.6636, 0.5381], ["Ga", 0.335, 0.9999, 0.5362], ["Ga", 0.1638, 0.1665, 0.5379], ["Ga", 0.3303, 0.499, 0.5381], ["Ga", 0.5008, 0.8329, 0.5392], ["Ga", 0.5022, 0.3338, 0.5369], ["Ga", 0.669, 0.6695, 0.5382], ["Ga", 0.8342, 0.0011, 0.5392], ["Ga", 0.6672, 0.166, 0.539], ["Ga", 0.8339, 0.5001, 0.5389], ["Ga", 0.9973, 0.8324, 0.5381], ["Ga", 0.9988, 0.3335, 0.5394], ["N", 0.0, 0.5, 0.525], ["N", 0.1667, 0.8333, 0.525], ["N", 0.0, 0.0, 0.525], ["N", 0.1667, 0.3333, 0.525], ["N", 0.3333, 0.6667, 0.525], ["N", 0.3333, 0.1667, 0.525], ["N", 0.5, 0.5, 0.525], ["N", 0.6667, 0.8333, 0.525], ["N", 0.5, 0.0, 0.525], ["N", 0.6667, 0.3333, 0.525], ["N", 0.8333, 0.6667, 0.525], ["N", 0.8333, 0.1667, 0.525], ["Ga", 0.0, 0.5, 0.4836], ["Ga", 0.1667, 0.8333, 0.4836], ["Ga", 0.0, 0.0, 0.4836], ["Ga", 0.1667, 0.3333, 0.4836], ["Ga", 0.3333, 0.6667, 0.4836], ["Ga", 0.3333, 0.1667, 0.4836], ["Ga", 0.5, 0.5, 0.4836], ["Ga", 0.6667, 0.8333, 0.4836], ["Ga", 0.5, 0.0, 0.4836], ["Ga", 0.6667, 0.3333, 0.4836], ["Ga", 0.8333, 0.6667, 0.4836], ["Ga", 0.8333, 0.1667, 0.4836], ["N", 0.1667, 0.6667, 0.4701], ["N", 0.3333, 1.0, 0.4701], ["N", 0.1667, 0.1667, 0.4701], ["N", 0.3333, 0.5, 0.4701], ["N", 0.5, 0.8333, 0.4701], ["N", 0.5, 0.3333, 0.4701], ["N", 0.6667, 0.6667, 0.4701], ["N", 0.8333, 1.0, 0.4701], ["N", 0.6667, 0.1667, 0.4701], ["N", 0.8333, 0.5, 0.4701], ["N", 0.0, 0.8333, 0.4701], ["N", 1.0, 0.3333, 0.4701], ["Ga", 0.1667, 0.6667, 0.4287], ["Ga", 0.3333, 1.0, 0.4287], ["Ga", 0.1667, 0.1667, 0.4287], ["Ga", 0.3333, 0.5, 0.4287], ["Ga", 0.5, 0.8333, 0.4287], ["Ga", 0.5, 0.3333, 0.4287], ["Ga", 0.6667, 0.6667, 0.4287], ["Ga", 0.8333, 1.0, 0.4287], ["Ga", 0.6667, 0.1667, 0.4287], ["Ga", 0.8333, 0.5, 0.4287], ["Ga", 0.0, 0.8333, 0.4287], ["Ga", 1.0, 0.3333, 0.4287], ["N", 0.0, 0.5, 0.4151], ["N", 0.1667, 0.8333, 0.4151], ["N", 0.0, 0.0, 0.4151], ["N", 0.1667, 0.3333, 0.4151], ["N", 0.3333, 0.6667, 0.4151], ["N", 0.3333, 0.1667, 0.4151], ["N", 0.5, 0.5, 0.4151], ["N", 0.6667, 0.8333, 0.4151], ["N", 0.5, 0.0, 0.4151], ["N", 0.6667, 0.3333, 0.4151], ["N", 0.8333, 0.6667, 0.4151], ["N", 0.8333, 0.1667, 0.4151], ["Ga", 0.0, 0.5, 0.3737], ["Ga", 0.1667, 0.8333, 0.3737], ["Ga", 0.0, 0.0, 0.3737], ["Ga", 0.1667, 0.3333, 0.3737], ["Ga", 0.3333, 0.6667, 0.3737], ["Ga", 0.3333, 0.1667, 0.3737], ["Ga", 0.5, 0.5, 0.3737], ["Ga", 0.6667, 0.8333, 0.3737], ["Ga", 0.5, 0.0, 0.3737], ["Ga", 0.6667, 0.3333, 0.3737], ["Ga", 0.8333, 0.6667, 0.3737], ["Ga", 0.8333, 0.1667, 0.3737], ["N", 0.1667, 0.6667, 0.3602], ["N", 0.3333, 1.0, 0.3602], ["N", 0.1667, 0.1667, 0.3602], ["N", 0.3333, 0.5, 0.3602], ["N", 0.5, 0.8333, 0.3602], ["N", 0.5, 0.3333, 0.3602], ["N", 0.6667, 0.6667, 0.3602], ["N", 0.8333, 1.0, 0.3602], ["N", 0.6667, 0.1667, 0.3602], ["N", 0.8333, 0.5, 0.3602], ["N", 0.0, 0.8333, 0.3602], ["N", 1.0, 0.3333, 0.3602], ["H", 0.3333, 1.0, 0.3386], ["H", 0.1667, 0.1667, 0.3386], ["H", 0.3333, 0.5, 0.3386], ["H", 0.5, 0.8333, 0.3386], ["H", 0.6667, 0.6667, 0.3386], ["H", 0.6667, 0.1667, 0.3386], ["H", 0.8333, 0.5, 0.3386], ["H", 0.0, 0.8333, 0.3386], ["H", 1.0, 0.3333, 0.3386], ["Ga", 0.0068, 0.5067, 0.9982], ["Ga", 0.1716, 0.8421, 0.9996], ["Ga", 0.9981, 0.9998, 0.0005], ["Ga", 0.1578, 0.3279, 0.9998], ["Ga", 0.3375, 0.6594, 0.9983], ["Ga", 0.3307, 0.1696, 0.0011], ["Ga", 0.5118, 0.4996, 0.0], ["Ga", 0.669, 0.829, 0.0003], ["Ga", 0.4999, 0.9895, 0.0015], ["Ga", 0.6749, 0.3368, 0.0018], ["Ga", 0.8372, 0.6666, 0.0003], ["Ga", 0.8263, 0.1576, 0.9996], ["N", 0.1745, 0.673, 0.012], ["N", 0.3384, 0.0043, 0.0134], ["N", 0.1637, 0.1656, 0.0142], ["N", 0.3356, 0.4919, 0.0123], ["N", 0.5007, 0.8245, 0.014], ["N", 0.5032, 0.3305, 0.0138], ["N", 0.6713, 0.6659, 0.0143], ["N", 0.8323, 0.9977, 0.0142], ["N", 0.6639, 0.163, 0.0135], ["N", 0.8407, 0.5033, 0.0139], ["N", 0.0027, 0.8339, 0.0134], ["N", 0.9927, 0.3318, 0.0126], ["Ga", 0.168, 0.6677, 0.0541], ["Ga", 0.334, 0.0006, 0.055], ["Ga", 0.1661, 0.1668, 0.0552], ["Ga", 0.3338, 0.4989, 0.0542], ["Ga", 0.4999, 0.8313, 0.0551], ["Ga", 0.5003, 0.3331, 0.0552], ["Ga", 0.6672, 0.6666, 0.0553], ["Ga", 0.8333, 0.9999, 0.0552], ["Ga", 0.6666, 0.1662, 0.055], ["Ga", 0.8352, 0.501, 0.0551], ["Ga", 0.0005, 0.8333, 0.0549], ["Ga", 0.9987, 0.3333, 0.0544], ["N", 0.0, 0.5, 0.0685], ["N", 0.1667, 0.8333, 0.0685], ["N", 0.0, 0.0, 0.0685], ["N", 0.1667, 0.3333, 0.0685], ["N", 0.3333, 0.6667, 0.0685], ["N", 0.3333, 0.1667, 0.0685], ["N", 0.5, 0.5, 0.0685], ["N", 0.6667, 0.8333, 0.0685], ["N", 0.5, 0.0, 0.0685], ["N", 0.6667, 0.3333, 0.0685], ["N", 0.8333, 0.6667, 0.0685], ["N", 0.8333, 0.1667, 0.0685], ["Ga", 0.0, 0.5, 0.1099], ["Ga", 0.1667, 0.8333, 0.1099], ["Ga", 0.0, 0.0, 0.1099], ["Ga", 0.1667, 0.3333, 0.1099], ["Ga", 0.3333, 0.6667, 0.1099], ["Ga", 0.3333, 0.1667, 0.1099], ["Ga", 0.5, 0.5, 0.1099], ["Ga", 0.6667, 0.8333, 0.1099], ["Ga", 0.5, 0.0, 0.1099], ["Ga", 0.6667, 0.3333, 0.1099], ["Ga", 0.8333, 0.6667, 0.1099], ["Ga", 0.8333, 0.1667, 0.1099], ["N", 0.1667, 0.6667, 0.1234], ["N", 0.3333, 1.0, 0.1234], ["N", 0.1667, 0.1667, 0.1234], ["N", 0.3333, 0.5, 0.1234], ["N", 0.5, 0.8333, 0.1234], ["N", 0.5, 0.3333, 0.1234], ["N", 0.6667, 0.6667, 0.1234], ["N", 0.8333, 1.0, 0.1234], ["N", 0.6667, 0.1667, 0.1234], ["N", 0.8333, 0.5, 0.1234], ["N", 0.0, 0.8333, 0.1234], ["N", 1.0, 0.3333, 0.1234], ["Ga", 0.1667, 0.6667, 0.1648], ["Ga", 0.3333, 1.0, 0.1648], ["Ga", 0.1667, 0.1667, 0.1648], ["Ga", 0.3333, 0.5, 0.1648], ["Ga", 0.5, 0.8333, 0.1648], ["Ga", 0.5, 0.3333, 0.1648], ["Ga", 0.6667, 0.6667, 0.1648], ["Ga", 0.8333, 1.0, 0.1648], ["Ga", 0.6667, 0.1667, 0.1648], ["Ga", 0.8333, 0.5, 0.1648], ["Ga", 0.0, 0.8333, 0.1648], ["Ga", 1.0, 0.3333, 0.1648], ["N", 0.0, 0.5, 0.1783], ["N", 0.1667, 0.8333, 0.1783], ["N", 0.0, 0.0, 0.1783], ["N", 0.1667, 0.3333, 0.1783], ["N", 0.3333, 0.6667, 0.1783], ["N", 0.3333, 0.1667, 0.1783], ["N", 0.5, 0.5, 0.1783], ["N", 0.6667, 0.8333, 0.1783], ["N", 0.5, 0.0, 0.1783], ["N", 0.6667, 0.3333, 0.1783], ["N", 0.8333, 0.6667, 0.1783], ["N", 0.8333, 0.1667, 0.1783], ["Ga", 0.0, 0.5, 0.2197], ["Ga", 0.1667, 0.8333, 0.2197], ["Ga", 0.0, 0.0, 0.2197], ["Ga", 0.1667, 0.3333, 0.2197], ["Ga", 0.3333, 0.6667, 0.2197], ["Ga", 0.3333, 0.1667, 0.2197], ["Ga", 0.5, 0.5, 0.2197], ["Ga", 0.6667, 0.8333, 0.2197], ["Ga", 0.5, 0.0, 0.2197], ["Ga", 0.6667, 0.3333, 0.2197], ["Ga", 0.8333, 0.6667, 0.2197], ["Ga", 0.8333, 0.1667, 0.2197], ["N", 0.1667, 0.6667, 0.2333], ["N", 0.3333, 1.0, 0.2333], ["N", 0.1667, 0.1667, 0.2333], ["N", 0.3333, 0.5, 0.2333], ["N", 0.5, 0.8333, 0.2333], ["N", 0.5, 0.3333, 0.2333], ["N", 0.6667, 0.6667, 0.2333], ["N", 0.8333, 1.0, 0.2333], ["N", 0.6667, 0.1667, 0.2333], ["N", 0.8333, 0.5, 0.2333], ["N", 0.0, 0.8333, 0.2333], ["N", 1.0, 0.3333, 0.2333], ["H", 0.3333, 1.0, 0.2549], ["H", 0.1667, 0.1667, 0.2549], ["H", 0.3333, 0.5, 0.2549], ["H", 0.5, 0.8333, 0.2549], ["H", 0.6667, 0.6667, 0.2549], ["H", 0.6667, 0.1667, 0.2549], ["H", 0.8333, 0.5, 0.2549], ["H", 0.0, 0.8333, 0.2549], ["H", 1.0, 0.3333, 0.2549], ["Ta", 0.297, 0.8499, 0.7071], ["La", 0.8554, 0.8993, 0.7965], ["O", 0.5279, 0.8669, 0.8544], ["O", 0.4664, 0.8254, 0.9124], ["O", 0.7944, 0.7979, 0.8474], ["O", 0.4452, 0.9852, 0.6304], ["La", 0.2591, 0.6178, 0.7714], ["O", 0.709, 0.6083, 0.8049], ["O", 0.786, 0.1241, 0.9605], ["N", 0.5941, 0.7907, 0.7782], ["La", 0.3924, 0.2289, 0.8712], ["O", 0.0351, 0.9781, 0.633], ["N", 0.8036, 0.6327, 0.6354], ["La", 0.7615, 0.33, 0.8696], ["O", 0.54, 0.3587, 0.9129], ["O", 0.1268, 0.3184, 0.9613], ["O", 0.4638, 0.0159, 0.7038], ["O", 0.0199, 0.3005, 0.6939], ["O", 0.1461, 0.1734, 0.7178], ["La", 0.5461, 0.1954, 0.8058], ["Ta", 0.8382, 0.7253, 0.7179], ["O", 0.2358, 0.3372, 0.8481], ["Ta", 0.4407, 0.9443, 0.8823], ["Ta", 0.1822, 0.3708, 0.7191], ["La", 0.6263, 0.9554, 0.7353], ["N", 0.0183, 0.8669, 0.9145], ["O", 0.6527, 0.6767, 0.7191], ["La", 0.239, 0.2522, 0.798], ["O", 0.3701, 0.6637, 0.8162], ["O", 0.8299, 0.6634, 0.9607], ["O", 0.9942, 0.1504, 0.7889], ["O", 0.3008, 0.0935, 0.823], ["N", 0.2034, 0.0432, 0.7692], ["Ta", 0.8386, 0.8274, 0.9349], ["N", 0.9105, 0.8844, 0.7453], ["O", 0.5277, 0.5747, 0.8628], ["O", 0.5931, 0.3819, 0.8459], ["O", 0.5481, 0.492, 0.9615], ["La", 0.5627, 0.5484, 0.7633], ["O", 0.3145, 0.1798, 0.9612], ["O", 0.3164, 0.4819, 0.6946], ["N", 0.784, 0.9377, 0.9126], ["O", 0.1997, 0.8929, 0.96], ["La", 0.7815, 0.9977, 0.8656], ["La", 0.6164, 0.107, 0.6606], ["O", 0.0222, 0.4289, 0.7885], ["La", 0.3343, 0.4201, 0.9388], ["O", 0.8542, 0.5856, 0.8546], ["La", 0.0354, 0.8304, 0.8656], ["Ta", 0.1025, 0.0007, 0.7348], ["O", 0.0327, 0.0635, 0.8631], ["O", 0.8249, 0.4538, 0.9131], ["O", 0.8195, 0.1608, 0.6337], ["Ta", 0.5333, 0.8662, 0.8092], ["Ta", 0.6451, 0.9626, 0.9338], ["O", 0.8132, 0.5793, 0.7481], ["La", 0.3413, 0.6132, 0.8627], ["La", 0.5036, 0.1568, 0.9426], ["N", 0.7291, 0.0364, 0.8129], ["Ta", 0.7239, 0.4734, 0.6605], ["N", 0.0378, 0.8283, 0.8148], ["La", 0.5864, 0.7058, 0.6659], ["La", 0.0288, 0.7808, 0.6562], ["O", 0.3353, 0.6324, 0.9597], ["La", 0.9395, 0.3223, 0.935], ["Ta", 0.215, 0.9192, 0.7964], ["O", 0.3719, 0.7735, 0.7322], ["O", 0.6495, 0.3242, 0.6324], ["O", 0.6994, 0.3556, 0.9624], ["N", 0.6419, 0.0967, 0.9081], ["O", 0.8761, 0.6001, 0.6913], ["O", 0.2908, 0.4168, 0.7559], ["O", 0.3821, 0.6357, 0.633], ["N", 0.1361, 0.8751, 0.7127], ["N", 0.9939, 0.9871, 0.9605], ["La", 0.8746, 0.4027, 0.7228], ["O", 0.8839, 0.843, 0.6851], ["O", 0.1302, 0.3009, 0.6333], ["Ta", 0.8678, 0.2288, 0.7921], ["O", 0.5187, 0.1156, 0.8574], ["O", 0.0249, 0.5628, 0.6323], ["O", 0.3513, 0.0448, 0.9045], ["O", 0.2054, 0.4391, 0.9004], ["Ta", 0.704, 0.4994, 0.9344], ["Ta", 0.6869, 0.5932, 0.8449], ["N", 0.9367, 0.2494, 0.8795], ["O", 0.6932, 0.9649, 0.6904], ["O", 0.1423, 0.7382, 0.776], ["O", 0.7371, 0.3275, 0.6849], ["O", 0.7276, 0.6539, 0.9121], ["N", 0.2569, 0.7941, 0.8772], ["O", 0.2397, 0.7492, 0.6743], ["O", 0.0306, 0.5295, 0.9593], ["O", 0.5758, 0.485, 0.6733], ["O", 0.4721, 0.3386, 0.7855], ["La", 0.924, 0.5835, 0.7965], ["O", 0.7048, 0.8607, 0.6332], ["Ta", 0.1069, 0.2487, 0.8787], ["Ta", 0.1448, 0.0183, 0.9379], ["La", 0.2241, 0.7212, 0.9346], ["N", 0.4188, 0.9376, 0.795], ["O", 0.1166, 0.4947, 0.731], ["O", 0.5011, 0.9607, 0.9625], ["O", 0.6881, 0.8291, 0.9613], ["La", 0.9305, 0.0777, 0.6618], ["La", 0.1659, 0.4984, 0.6567], ["N", 0.7691, 0.2018, 0.7582], ["O", 0.1883, 0.1851, 0.9105], ["O", 0.7901, 0.3231, 0.8174]]}, "structure_after_r2scan": {"lattice_angstrom": [[9.567, 5.524, 0.0], [-9.567, 5.524, 0.0], [0.0, 0.0, 47.276]], "sites_fractional": [["Ga", 0.0004, 0.5065, 0.5951], ["Ga", 0.1683, 0.8295, 0.5863], ["Ga", 0.0024, 0.9956, 0.596], ["Ga", 0.1593, 0.3278, 0.5956], ["Ga", 0.3469, 0.6683, 0.5963], ["Ga", 0.3312, 0.1653, 0.5872], ["Ga", 0.4983, 0.5026, 0.588], ["Ga", 0.6738, 0.8417, 0.5958], ["Ga", 0.496, 0.9969, 0.5943], ["Ga", 0.6684, 0.3314, 0.5944], ["Ga", 0.8264, 0.6576, 0.5966], ["Ga", 0.8333, 0.1682, 0.5957], ["N", 0.1775, 0.6671, 0.58], ["N", 0.3313, 0.0003, 0.5779], ["N", 0.1646, 0.1644, 0.58], ["N", 0.3281, 0.4939, 0.5797], ["N", 0.5047, 0.835, 0.5804], ["N", 0.5, 0.3337, 0.5803], ["N", 0.6668, 0.669, 0.5804], ["N", 0.8416, 0.0045, 0.5806], ["N", 0.664, 0.1643, 0.5803], ["N", 0.8312, 0.4976, 0.5799], ["N", 0.9968, 0.8255, 0.5806], ["N", 0.9979, 0.3372, 0.5808], ["Ga", 0.1681, 0.6641, 0.5384], ["Ga", 0.3347, 0.0, 0.5367], ["Ga", 0.164, 0.1666, 0.5385], ["Ga", 0.3306, 0.499, 0.5385], ["Ga", 0.5009, 0.8332, 0.5395], ["Ga", 0.502, 0.3341, 0.5376], ["Ga", 0.6686, 0.6694, 0.5388], ["Ga", 0.8342, 0.0013, 0.5397], ["Ga", 0.6673, 0.1662, 0.5394], ["Ga", 0.8337, 0.5, 0.5392], ["Ga", 0.9974, 0.8324, 0.5387], ["Ga", 0.9986, 0.3335, 0.5397], ["N", 0.0, 0.5, 0.525], ["N", 0.1667, 0.8333, 0.525], ["N", 0.0, 0.0, 0.525], ["N", 0.1667, 0.3333, 0.525], ["N", 0.3333, 0.6667, 0.525], ["N", 0.3333, 0.1667, 0.525], ["N", 0.5, 0.5, 0.525], ["N", 0.6667, 0.8333, 0.525], ["N", 0.5, 0.0, 0.525], ["N", 0.6667, 0.3333, 0.525], ["N", 0.8333, 0.6667, 0.525], ["N", 0.8333, 0.1667, 0.525], ["Ga", 0.0, 0.5, 0.4836], ["Ga", 0.1667, 0.8333, 0.4836], ["Ga", 0.0, 0.0, 0.4836], ["Ga", 0.1667, 0.3333, 0.4836], ["Ga", 0.3333, 0.6667, 0.4836], ["Ga", 0.3333, 0.1667, 0.4836], ["Ga", 0.5, 0.5, 0.4836], ["Ga", 0.6667, 0.8333, 0.4836], ["Ga", 0.5, 0.0, 0.4836], ["Ga", 0.6667, 0.3333, 0.4836], ["Ga", 0.8333, 0.6667, 0.4836], ["Ga", 0.8333, 0.1667, 0.4836], ["N", 0.1667, 0.6667, 0.4701], ["N", 0.3333, 1.0, 0.4701], ["N", 0.1667, 0.1667, 0.4701], ["N", 0.3333, 0.5, 0.4701], ["N", 0.5, 0.8333, 0.4701], ["N", 0.5, 0.3333, 0.4701], ["N", 0.6667, 0.6667, 0.4701], ["N", 0.8333, 1.0, 0.4701], ["N", 0.6667, 0.1667, 0.4701], ["N", 0.8333, 0.5, 0.4701], ["N", 0.0, 0.8333, 0.4701], ["N", 1.0, 0.3333, 0.4701], ["Ga", 0.1667, 0.6667, 0.4287], ["Ga", 0.3333, 1.0, 0.4287], ["Ga", 0.1667, 0.1667, 0.4287], ["Ga", 0.3333, 0.5, 0.4287], ["Ga", 0.5, 0.8333, 0.4287], ["Ga", 0.5, 0.3333, 0.4287], ["Ga", 0.6667, 0.6667, 0.4287], ["Ga", 0.8333, 1.0, 0.4287], ["Ga", 0.6667, 0.1667, 0.4287], ["Ga", 0.8333, 0.5, 0.4287], ["Ga", 0.0, 0.8333, 0.4287], ["Ga", 1.0, 0.3333, 0.4287], ["N", 0.0, 0.5, 0.4151], ["N", 0.1667, 0.8333, 0.4151], ["N", 0.0, 0.0, 0.4151], ["N", 0.1667, 0.3333, 0.4151], ["N", 0.3333, 0.6667, 0.4151], ["N", 0.3333, 0.1667, 0.4151], ["N", 0.5, 0.5, 0.4151], ["N", 0.6667, 0.8333, 0.4151], ["N", 0.5, 0.0, 0.4151], ["N", 0.6667, 0.3333, 0.4151], ["N", 0.8333, 0.6667, 0.4151], ["N", 0.8333, 0.1667, 0.4151], ["Ga", 0.0, 0.5, 0.3737], ["Ga", 0.1667, 0.8333, 0.3737], ["Ga", 0.0, 0.0, 0.3737], ["Ga", 0.1667, 0.3333, 0.3737], ["Ga", 0.3333, 0.6667, 0.3737], ["Ga", 0.3333, 0.1667, 0.3737], ["Ga", 0.5, 0.5, 0.3737], ["Ga", 0.6667, 0.8333, 0.3737], ["Ga", 0.5, 0.0, 0.3737], ["Ga", 0.6667, 0.3333, 0.3737], ["Ga", 0.8333, 0.6667, 0.3737], ["Ga", 0.8333, 0.1667, 0.3737], ["N", 0.1667, 0.6667, 0.3602], ["N", 0.3333, 1.0, 0.3602], ["N", 0.1667, 0.1667, 0.3602], ["N", 0.3333, 0.5, 0.3602], ["N", 0.5, 0.8333, 0.3602], ["N", 0.5, 0.3333, 0.3602], ["N", 0.6667, 0.6667, 0.3602], ["N", 0.8333, 1.0, 0.3602], ["N", 0.6667, 0.1667, 0.3602], ["N", 0.8333, 0.5, 0.3602], ["N", 0.0, 0.8333, 0.3602], ["N", 1.0, 0.3333, 0.3602], ["H", 0.3333, 1.0, 0.3386], ["H", 0.1667, 0.1667, 0.3386], ["H", 0.3333, 0.5, 0.3386], ["H", 0.5, 0.8333, 0.3386], ["H", 0.6667, 0.6667, 0.3386], ["H", 0.6667, 0.1667, 0.3386], ["H", 0.8333, 0.5, 0.3386], ["H", 0.0, 0.8333, 0.3386], ["H", 1.0, 0.3333, 0.3386], ["Ga", 0.0057, 0.509, 0.9984], ["Ga", 0.1698, 0.8446, 0.999], ["Ga", 0.9961, 0.0014, 0.0003], ["Ga", 0.155, 0.3292, 0.9997], ["Ga", 0.3359, 0.6626, 0.998], ["Ga", 0.3282, 0.1717, 0.001], ["Ga", 0.5103, 0.5009, 0.9997], ["Ga", 0.6676, 0.8311, 0.0001], ["Ga", 0.4985, 0.9922, 0.0015], ["Ga", 0.674, 0.3386, 0.0014], ["Ga", 0.8357, 0.669, 0.0001], ["Ga", 0.8246, 0.1588, 0.9997], ["N", 0.1736, 0.6759, 0.0121], ["N", 0.3364, 0.0063, 0.0133], ["N", 0.1616, 0.1672, 0.0143], ["N", 0.3343, 0.494, 0.0119], ["N", 0.4997, 0.8271, 0.0139], ["N", 0.5022, 0.3321, 0.0137], ["N", 0.6696, 0.6673, 0.0142], ["N", 0.8307, 0.9991, 0.0143], ["N", 0.6628, 0.1651, 0.0137], ["N", 0.839, 0.5054, 0.0138], ["N", 0.0014, 0.8357, 0.0134], ["N", 0.9908, 0.3335, 0.0129], ["Ga", 0.168, 0.6683, 0.0539], ["Ga", 0.3337, 0.0008, 0.0548], ["Ga", 0.1657, 0.1669, 0.0551], ["Ga", 0.3336, 0.4991, 0.0539], ["Ga", 0.4998, 0.8316, 0.0549], ["Ga", 0.5002, 0.3333, 0.0549], ["Ga", 0.667, 0.6668, 0.055], ["Ga", 0.833, 0.0, 0.0551], ["Ga", 0.6663, 0.1665, 0.0549], ["Ga", 0.8349, 0.5013, 0.0549], ["Ga", 0.0003, 0.8335, 0.0547], ["Ga", 0.9983, 0.3334, 0.0543], ["N", 0.0, 0.5, 0.0685], ["N", 0.1667, 0.8333, 0.0685], ["N", 0.0, 0.0, 0.0685], ["N", 0.1667, 0.3333, 0.0685], ["N", 0.3333, 0.6667, 0.0685], ["N", 0.3333, 0.1667, 0.0685], ["N", 0.5, 0.5, 0.0685], ["N", 0.6667, 0.8333, 0.0685], ["N", 0.5, 0.0, 0.0685], ["N", 0.6667, 0.3333, 0.0685], ["N", 0.8333, 0.6667, 0.0685], ["N", 0.8333, 0.1667, 0.0685], ["Ga", 0.0, 0.5, 0.1099], ["Ga", 0.1667, 0.8333, 0.1099], ["Ga", 0.0, 0.0, 0.1099], ["Ga", 0.1667, 0.3333, 0.1099], ["Ga", 0.3333, 0.6667, 0.1099], ["Ga", 0.3333, 0.1667, 0.1099], ["Ga", 0.5, 0.5, 0.1099], ["Ga", 0.6667, 0.8333, 0.1099], ["Ga", 0.5, 0.0, 0.1099], ["Ga", 0.6667, 0.3333, 0.1099], ["Ga", 0.8333, 0.6667, 0.1099], ["Ga", 0.8333, 0.1667, 0.1099], ["N", 0.1667, 0.6667, 0.1234], ["N", 0.3333, 1.0, 0.1234], ["N", 0.1667, 0.1667, 0.1234], ["N", 0.3333, 0.5, 0.1234], ["N", 0.5, 0.8333, 0.1234], ["N", 0.5, 0.3333, 0.1234], ["N", 0.6667, 0.6667, 0.1234], ["N", 0.8333, 1.0, 0.1234], ["N", 0.6667, 0.1667, 0.1234], ["N", 0.8333, 0.5, 0.1234], ["N", 0.0, 0.8333, 0.1234], ["N", 1.0, 0.3333, 0.1234], ["Ga", 0.1667, 0.6667, 0.1648], ["Ga", 0.3333, 1.0, 0.1648], ["Ga", 0.1667, 0.1667, 0.1648], ["Ga", 0.3333, 0.5, 0.1648], ["Ga", 0.5, 0.8333, 0.1648], ["Ga", 0.5, 0.3333, 0.1648], ["Ga", 0.6667, 0.6667, 0.1648], ["Ga", 0.8333, 1.0, 0.1648], ["Ga", 0.6667, 0.1667, 0.1648], ["Ga", 0.8333, 0.5, 0.1648], ["Ga", 0.0, 0.8333, 0.1648], ["Ga", 1.0, 0.3333, 0.1648], ["N", 0.0, 0.5, 0.1783], ["N", 0.1667, 0.8333, 0.1783], ["N", 0.0, 0.0, 0.1783], ["N", 0.1667, 0.3333, 0.1783], ["N", 0.3333, 0.6667, 0.1783], ["N", 0.3333, 0.1667, 0.1783], ["N", 0.5, 0.5, 0.1783], ["N", 0.6667, 0.8333, 0.1783], ["N", 0.5, 0.0, 0.1783], ["N", 0.6667, 0.3333, 0.1783], ["N", 0.8333, 0.6667, 0.1783], ["N", 0.8333, 0.1667, 0.1783], ["Ga", 0.0, 0.5, 0.2197], ["Ga", 0.1667, 0.8333, 0.2197], ["Ga", 0.0, 0.0, 0.2197], ["Ga", 0.1667, 0.3333, 0.2197], ["Ga", 0.3333, 0.6667, 0.2197], ["Ga", 0.3333, 0.1667, 0.2197], ["Ga", 0.5, 0.5, 0.2197], ["Ga", 0.6667, 0.8333, 0.2197], ["Ga", 0.5, 0.0, 0.2197], ["Ga", 0.6667, 0.3333, 0.2197], ["Ga", 0.8333, 0.6667, 0.2197], ["Ga", 0.8333, 0.1667, 0.2197], ["N", 0.1667, 0.6667, 0.2333], ["N", 0.3333, 1.0, 0.2333], ["N", 0.1667, 0.1667, 0.2333], ["N", 0.3333, 0.5, 0.2333], ["N", 0.5, 0.8333, 0.2333], ["N", 0.5, 0.3333, 0.2333], ["N", 0.6667, 0.6667, 0.2333], ["N", 0.8333, 1.0, 0.2333], ["N", 0.6667, 0.1667, 0.2333], ["N", 0.8333, 0.5, 0.2333], ["N", 0.0, 0.8333, 0.2333], ["N", 1.0, 0.3333, 0.2333], ["H", 0.3333, 1.0, 0.2549], ["H", 0.1667, 0.1667, 0.2549], ["H", 0.3333, 0.5, 0.2549], ["H", 0.5, 0.8333, 0.2549], ["H", 0.6667, 0.6667, 0.2549], ["H", 0.6667, 0.1667, 0.2549], ["H", 0.8333, 0.5, 0.2549], ["H", 0.0, 0.8333, 0.2549], ["H", 1.0, 0.3333, 0.2549], ["Ta", 0.2869, 0.8551, 0.7077], ["La", 0.8465, 0.9115, 0.7973], ["O", 0.5185, 0.8767, 0.8543], ["O", 0.4562, 0.8354, 0.9122], ["O", 0.7847, 0.8131, 0.8477], ["O", 0.4425, 0.9899, 0.6301], ["La", 0.2438, 0.6255, 0.7723], ["O", 0.6995, 0.6239, 0.8059], ["O", 0.7818, 0.126, 0.961], ["N", 0.59, 0.8059, 0.7785], ["La", 0.3891, 0.2444, 0.8714], ["O", 0.0324, 0.9816, 0.6335], ["N", 0.8014, 0.6316, 0.6352], ["La", 0.7545, 0.3449, 0.8703], ["O", 0.5466, 0.3623, 0.9118], ["O", 0.1209, 0.3218, 0.9616], ["O", 0.4506, 0.0206, 0.7024], ["O", 0.0182, 0.3104, 0.6925], ["O", 0.1303, 0.1787, 0.7184], ["La", 0.5379, 0.2062, 0.8064], ["Ta", 0.8269, 0.7305, 0.7194], ["O", 0.2296, 0.354, 0.8482], ["Ta", 0.4292, 0.9519, 0.8823], ["Ta", 0.1759, 0.3797, 0.7196], ["La", 0.6169, 0.9602, 0.7365], ["N", 0.0108, 0.8785, 0.9139], ["O", 0.6419, 0.686, 0.72], ["La", 0.2279, 0.2597, 0.7991], ["O", 0.3661, 0.6725, 0.8158], ["O", 0.8258, 0.6683, 0.9608], ["O", 0.9829, 0.1641, 0.7893], ["O", 0.2892, 0.1002, 0.8239], ["N", 0.1983, 0.0541, 0.7691], ["Ta", 0.8332, 0.8337, 0.9343], ["N", 0.9018, 0.8886, 0.746], ["O", 0.5206, 0.5808, 0.8653], ["O", 0.588, 0.3954, 0.8458], ["O", 0.5424, 0.4905, 0.9611], ["La", 0.5495, 0.5615, 0.765], ["O", 0.3079, 0.184, 0.9615], ["O", 0.3124, 0.4908, 0.6952], ["N", 0.7705, 0.936, 0.9121], ["O", 0.1923, 0.8955, 0.9596], ["La", 0.7743, 0.0164, 0.8661], ["La", 0.6112, 0.1113, 0.6617], ["O", 0.0066, 0.4405, 0.7872], ["La", 0.3272, 0.4274, 0.9392], ["O", 0.8484, 0.6013, 0.855], ["La", 0.0335, 0.8501, 0.8644], ["Ta", 0.0935, 0.0076, 0.7352], ["O", 0.0264, 0.0812, 0.8621], ["O", 0.8318, 0.4704, 0.9136], ["O", 0.8161, 0.163, 0.6339], ["Ta", 0.5239, 0.8778, 0.8096], ["Ta", 0.6383, 0.9675, 0.9338], ["O", 0.8003, 0.5828, 0.7484], ["La", 0.3379, 0.6234, 0.863], ["La", 0.4972, 0.1626, 0.9426], ["N", 0.717, 0.0515, 0.8134], ["Ta", 0.7153, 0.4762, 0.6612], ["N", 0.0281, 0.8398, 0.8144], ["La", 0.5826, 0.715, 0.6676], ["La", 0.0208, 0.784, 0.6584], ["O", 0.3308, 0.6382, 0.9595], ["La", 0.9273, 0.325, 0.9351], ["Ta", 0.2072, 0.9302, 0.7962], ["O", 0.3635, 0.7811, 0.7331], ["O", 0.6445, 0.3265, 0.6326], ["O", 0.6994, 0.3582, 0.9622], ["N", 0.6418, 0.107, 0.9087], ["O", 0.863, 0.6029, 0.6918], ["O", 0.2797, 0.4269, 0.7565], ["O", 0.3819, 0.6383, 0.6327], ["N", 0.1263, 0.8832, 0.7123], ["N", 0.9872, 0.9898, 0.9606], ["La", 0.865, 0.4102, 0.7244], ["O", 0.8698, 0.8441, 0.6854], ["O", 0.1316, 0.3075, 0.6331], ["Ta", 0.8544, 0.2382, 0.7922], ["O", 0.5129, 0.1275, 0.8582], ["O", 0.0278, 0.5688, 0.6315], ["O", 0.3436, 0.0528, 0.9047], ["O", 0.2049, 0.4548, 0.9009], ["Ta", 0.7038, 0.5056, 0.9345], ["Ta", 0.6811, 0.6086, 0.8461], ["N", 0.9334, 0.266, 0.8805], ["O", 0.689, 0.974, 0.6902], ["O", 0.1308, 0.7504, 0.7754], ["O", 0.7262, 0.3314, 0.6855], ["O", 0.7229, 0.658, 0.9124], ["N", 0.2472, 0.8019, 0.8761], ["O", 0.2274, 0.7498, 0.6753], ["O", 0.0274, 0.5343, 0.9598], ["O", 0.5659, 0.4904, 0.6718], ["O", 0.4608, 0.3504, 0.7869], ["La", 0.9109, 0.5951, 0.7973], ["O", 0.7004, 0.8636, 0.6334], ["Ta", 0.1024, 0.2638, 0.8791], ["Ta", 0.1391, 0.0246, 0.9378], ["La", 0.2145, 0.722, 0.9338], ["N", 0.407, 0.9454, 0.7952], ["O", 0.1073, 0.5022, 0.7302], ["O", 0.4946, 0.9655, 0.9626], ["O", 0.6818, 0.8327, 0.9614], ["La", 0.926, 0.0815, 0.6637], ["La", 0.1632, 0.5024, 0.6575], ["N", 0.7565, 0.2083, 0.7579], ["O", 0.1822, 0.1957, 0.9104], ["O", 0.7816, 0.3359, 0.8176]]}, "definitions": "The barrier for holes is the channel's valence edge less the insulator's, and that for electrons is the insulator's conduction edge less the channel's. By our own rule, the glass's valence edge passes over one filled level for every 20 anions, which in oxides usually puts it 0.2 to 0.7 eV under the highest, and with nitrogen can put it further. Its conduction edge passes over up to as many empty levels that are spread over fewer than ten atoms.", "run_times": ["r²SCAN and HSE06 on the channel's crystal (4 atoms): 11 s on 16 vCPUs (Intel Xeon).", "melt, quench and vibrations of the glass with PET-MAD, 6 runs (95 atoms): 1,304 to 1,550 s each on 4 vCPUs (AMD EPYC, Intel Xeon).", "r²SCAN relaxation of the glass in the DFT code, 6 runs (95 atoms): 236 to 1,063 s each on 16 vCPUs (Intel Xeon).", "levels of the glass in the DFT code, once with HSE06 and twice with dielectric-dependent PBE0, 6 runs (95 atoms): 405 to 642 s each on 16 vCPUs (Intel Xeon).", "melt and quench of the insulator on the channel with PET-MAD, 10 runs (277 atoms): 941 to 5,891 s each on 16 vCPUs (AMD EPYC, Intel Xeon).", "r²SCAN relaxation of the stack in the DFT code, 10 runs (367 atoms): 528 to 1,351 s each on 16 vCPUs (Intel Xeon)."]}